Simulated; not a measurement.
{"formula": "Cu2HgSiTe3Se", "space_group": "Cm", "property": "point defect", "of": {"defect": "N on Te's site", "site": ["Te", "4b", 0.1328, 0.2275, 0.7585]}, "method": {"name": "r²SCAN+rVV10 supercell at one k-point, searched from several starting structures in PBEsol, corrected for its size, and set against HSE06's band edges", "program": "VASP 6.6.1, with our DFT code for the band edges and the permittivity, and pydefect 0.10.1 for the correction", "known_error": "Twenty-four acceptors' levels were 0.26 eV from measured ones on average, and mostly too deep; formation energies were 0.5 eV off for Schottky and Frenkel pairs, nearly all in halides, and a like calculation of neutral oxygen vacancies was 0.8 eV off."}, "notes": ["N₂ is taken as no richer than at 1000 K and 1 bar, and all else is at 0 K.", "Only the nearest neighbours are listed, so longer bonds may be left out.", "The remaining notes are on the crystal's structure and ground state.", "r²SCAN+rVV10 puts Cu's and Ag's filled d levels too high, so such a compound's gap is typically 0.6 to 1.1 eV too narrow, and can close.", "With spin–orbit coupling a gap in r²SCAN+rVV10 is usually too narrow, so it needn't be nearer the real one than the gap without."], "caution": "Some of these results are doubtful; see the notes after them.", "values": {"host_band_gap_eV": 0.7, "stable_charges": [0, -1], "transition_levels": [{"charges": "0/-1", "above_valence_band_eV": 0.02, "below_conduction_band_eV": 0.68, "kind": "shallow acceptor"}], "formation_energy_with_fermi_level_at_valence_band_top_eV": {"0": 3.62, "-1": 3.65}, "formation_energy_with_fermi_level_in_mid_gap_eV": 3.29, "growth_for_these_energies": {"favours_the_defect": "most", "chemical_potentials_from_elements_at_0_K_eV": {"N": -2.13, "Te": -0.13}, "in_equilibrium_with": ["the phases into which the crystal would decompose, in its place", "solid Cu₄Si from our own calculations", "solid Cu₇Te₄ from OQMD", "solid Cu₃SiTe₄ from Alexandria", "solid Si₃N₄ from the Materials Project"]}}, "structure": {"cell": {"a": 8.51, "b": 8.543, "c": 7.121, "beta": 126.05}, "sites": [["Cu", "4b", 0, 0.2365, 0], ["Hg", "2a", 0.5011, 0, 0.4891], ["Si", "2a", 0.0069, 0, 0.4757], ["Te", "2a", 0.6368, 0, 0.2091], ["Te", "4b", 0.1328, 0.2275, 0.7585], ["Se", "2a", 0.0989, 0, 0.2275]], "relaxed_in": "r²SCAN+rVV10", "starting_structure": "a calculated one from the Open Quantum Materials Database"}, "ground_state": {"method": "r²SCAN+rVV10", "program": "our DFT code", "energy_above_hull_meV_per_atom": 23, "magnetic_order": "none"}, "notes_on_the_results": {"notes": ["Charges from +1 to −1 were calculated, in a supercell of 48 atoms whose images lie 11.1 Å apart. There, at one mean-value k-point, away from Γ, VASP relaxed nine defect structures with PBEsol, and then, with r²SCAN+rVV10, the best at each charge that the defect held. A relaxation stops, often at its first step in the second functional, once it is predicted to gain under 4 meV more in the first or 8 meV in the second, and that gain is counted. One that runs out of steps may have up to 50 meV left. The size correction (after Kumagai and Oba) uses a static permittivity of 12.6 to 16.6 by axis, from our DFT code's perturbation theory with r²SCAN. That functional gives this crystal a direct gap of only 0.27 eV, so the permittivity is a rough one, from a coarse k-mesh that avoids the points of high symmetry. Of two sites it is on the one that is lowest at a charge of −1, by 0.09 eV in PBEsol. Its other charges were started only there, and on another site its levels may differ.", "Aligned by the mean electrostatic potential, HSE06's valence-band top lies 0.43 eV below r²SCAN+rVV10's, and its conduction-band bottom 0.14 eV above r²SCAN+rVV10's, whose gap is 0.14 eV with the supercell's settings. Spin–orbit coupling is left out, and may narrow that gap by up to a few tenths of an eV. Unless it is said below, a deep level stays put while those edges move, so its depth changes by that edge's shift.", "The level (0/−1) is shallow: no deeper state of its hole was found by a search that began in PBEsol, and a hydrogen-like model with a calculated band mass of 0.34 free-electron masses binds it by roughly 0.021 eV.", "At a charge of −1, it has 1 Si at 1.70 Å, 2 Cu at 1.96 Å and 1 Hg at 2.31 Å, where Te had 1 Si at 2.54 Å, 2 Cu at 2.55 Å and 1 Hg at 2.80 Å, and lies 0.4 Å off the site, and 2 Cu atoms have moved 0.7 to 0.8 Å towards the defect's site.", "These energies put the crystal 23 meV per atom above its competing phases of other formulas, which is within the functional's error, so it is taken as level with them, which narrows the chemical potentials' range or fixes them."]}, "run_times": {"this_property": ["Our DFT code, r²SCAN single point, 2 runs (8 atoms): 12 s (48 k-points) and 28 s (200 k-points) on 4 vCPUs (AMD EPYC).", "Our DFT code, r²SCAN single point with band energies (8 atoms, 5×5×5 k-mesh, bands at 172 k-points): 15 s on 16 vCPUs (AMD EPYC).", "Our DFT code, r²SCAN single point with band energies, 3 runs (8 atoms): from 11 s (100 k-points, bands at 4 k-points) to 20 s (5×5×5 k-mesh, bands at 5 k-points) on 4 vCPUs, summing to 51 s.", "Our DFT code, HSE06 single point with band energies, 2 runs (8 atoms, 75 k-points): 2.1 min (bands at 2 k-points) and 2.1 min (bands at 5 k-points) on 16 vCPUs (AMD EPYC).", "Our DFT code, HSE06 single point (8 atoms, 75 k-points): 81 s on 16 vCPUs (AMD EPYC).", "Our DFT code, r²SCAN DFPT permittivity and Born charges with their ground state (8 atoms, 45 k-points): 13 min on 4 vCPUs (Intel Xeon 6975P-C).", "Our DFT code, r²SCAN DFPT Γ-point phonons with their ground state (8 atoms, 45 k-points): 39 min on 4 vCPUs (AMD EPYC 9R45).", "pydefect, finite-size charge corrections, 8 runs: 2 to 3 s each on 4 vCPUs (AMD EPYC), summing to 22 s.", "Its runs, timed or not, include those on the perfect crystal, and any on an element, but not those behind its hull of competing phases."]}}